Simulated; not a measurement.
{"formula": "C18H16BNO4", "space_group": "Cc", "property": "orbital make-up of the electronic states", "method": {"name": "r²SCAN+rVV10, with Löwdin's projections of the states", "program": "our DFT code", "known_error": "In our tests on 61 crystals, our DFT code and VASP agreed within 0.05 eV on a centre and 1 point on a share nine times in ten, but another choice of orbitals often changes a share by 10 to 60% of itself, and typically moves a centre by 0.1 eV, or by 0.3 for an early metal's d and 0.7 for a metal's p."}, "notes": ["Our DFT code projects the states on free atoms' orbitals, made orthogonal by Löwdin's method, and our own script averages over energy, so counts and shares are approximate.", "A shell's centre is the mean energy of the middle 80% of its filled states, over all its element's atoms, and its marks are the means around their 10% and 90% points. Its count includes its share of the bonds, so a formally empty shell has one too.", "Energies are from the valence-band top, and states are counted down to −12 eV. A shell may have gaps between its marks, so its centre is a mean and needn't be a level. Weight in a distant band can pull a mark far out, and the centre too.", "The shares of the highest filled and the lowest empty state are means over any states that are degenerate with them. Those within 0.3 eV can differ, since a flatter band nearby can outweigh that state.", "The rest of the states lies in shells that aren't named, such as most elements' outer s, or in no orbital, as between the atoms.", "The remaining notes are on the crystal's structure and ground state.", "In a crystal of molecules, the gap in r²SCAN+rVV10 was typically 35 to 45% narrower than by G₀W₀ in our tests."], "caution": "Some of these results are doubtful; see the notes after them.", "structure": {"cell": {"a": 7.165, "b": 17.036, "c": 12.165, "beta": 90.68}, "sites": [["C", "4a", 0, 0.009, 0], ["C", "4a", 0.0455, 0.0385, 0.4099], ["C", "4a", 0.1343, 0.2695, 0.8108], ["C", "4a", 0.1556, 0.3749, 0.35], ["C", "4a", 0.137, 0.0377, 0.0711], ["C", "4a", 0.1641, 0.2944, 0.3537], ["C", "4a", 0.1638, 0.1897, 0.8005], ["C", "4a", 0.1989, 0.4127, 0.2519], ["C", "4a", 0.1925, 0.3226, 0.7301], ["C", "4a", 0.2319, 0.0556, 0.3954], ["C", "4a", 0.2462, 0.3689, 0.1604], ["C", "4a", 0.2518, 0.2877, 0.1669], ["C", "4a", 0.2521, 0.1636, 0.7051], ["C", "4a", 0.2836, 0.2973, 0.6372], ["C", "4a", 0.2977, 0.2355, 0.0737], ["C", "4a", 0.3111, 0.2162, 0.6253], ["C", "4a", 0.3264, 0.0207, 0.055], ["C", "4a", 0.3705, 0.0264, 0.4667], ["H", "4a", 0.1156, 0.4078, 0.4219], ["H", "4a", 0.098, 0.0726, 0.1416], ["H", "4a", 0.1389, 0.2599, 0.4267], ["H", "4a", 0.1159, 0.1485, 0.8621], ["H", "4a", 0.1949, 0.4762, 0.2473], ["H", "4a", 0.2258, 0.1937, 0.2725], ["H", "4a", 0.1716, 0.2059, 0.0439], ["H", "4a", 0.2787, 0.3967, 0.0831], ["H", "4a", 0.2736, 0.1013, 0.6931], ["H", "4a", 0.3533, 0.2697, 0.0062], ["H", "4a", 0.3283, 0.3386, 0.5748], ["H", "4a", 0.3811, 0.1947, 0.5528], ["H", "4a", 0.3543, 0.478, 0.5147], ["H", "4a", 0.433, 0.0418, 0.1118], ["H", "4a", 0.3978, 0.1904, 0.0986], ["H", "4a", 0.4382, 0.4387, 0.8549], ["B", "4a", 0.5133, 0.1109, 0.3508], ["O", "4a", 0.042, 0.4481, 0.9365], ["O", "4a", 0.0426, 0.3077, 0.8911], ["O", "4a", 0.1373, 0.3966, 0.7558], ["O", "4a", 0.3106, 0.1014, 0.317], ["N", "4a", 0.2105, 0.2538, 0.2636]], "relaxed_in": "r²SCAN+rVV10", "starting_structure": "a measured one from the Crystallography Open Database"}, "values": {"filled_shells": {"C 2p": {"electrons_per_atom": 2.7, "centre_eV": -5.22, "lower_mark_eV": -9.4, "upper_mark_eV": -1.3}, "H 1s": {"electrons_per_atom": 0.7, "centre_eV": -6.22, "lower_mark_eV": -10.0, "upper_mark_eV": -3.6}, "B 2p": {"electrons_per_atom": 1.1, "centre_eV": -7.25, "lower_mark_eV": -10.4, "upper_mark_eV": -3.1}, "O 2p": {"electrons_per_atom": 4.7, "centre_eV": -4.89, "lower_mark_eV": -9.2, "upper_mark_eV": -1.7}, "N 2p": {"electrons_per_atom": 3.2, "centre_eV": -7.38, "lower_mark_eV": -11.7, "upper_mark_eV": -3.3}}, "shares_within_0.3_eV_of_the_valence_band_top_percent": {"C 2p": 68, "O 2p": 29, "B 2p": 1, "the rest": 2}, "shares_within_0.3_eV_of_the_conduction_band_bottom_percent": {"C 2p": 72, "N 2p": 21, "H 1s": 3, "the rest": 4}, "shares_of_the_highest_filled_state_percent": {"C 2p": 67, "O 2p": 30, "B 2p": 1, "the rest": 2}, "shares_of_the_lowest_empty_state_percent": {"C 2p": 72, "N 2p": 21, "H 1s": 3, "the rest": 4}}, "ground_state": {"method": "r²SCAN+rVV10", "program": "our DFT code", "energy_above_hull_meV_per_atom": 188, "magnetic_order": "none"}, "notes_on_the_results": {"notes": ["What a shell has below the lowest energy that is counted, as in the 2s bands of N, O and F, is left out, so its count can be short. That limit may run through a band here, so the marks and centres of B 2p and N 2p may depend on it.", "The remaining notes are on the crystal's structure and ground state.", "Its volume ends 6% smaller than in the measured structure from which it began. The calculation leaves out thermal and zero-point expansion."]}, "run_times": {"this_property": ["Our DFT code, r²SCAN+rVV10 single point with density of states (80 atoms, 48 k-points, 405-point k-mesh for the density of states): 5.8 min on 16 vCPUs (AMD EPYC)."]}}